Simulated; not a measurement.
{"formula": "HfNb2Zn6", "space_group": "R-3m", "property": "Bader charges", "method": {"name": "r²SCAN, with Bader's analysis of the density", "program": "our DFT code", "known_error": "In our tests on over 100 crystals, our DFT code's and VASP's mean charges of an element differed by 0.01 e in the median, and by about 0.3 e at most, in perchlorates, where our DFT code's match a calculation with all the electrons."}, "notes": ["A Bader charge is not an oxidation state: in a salt it's usually smaller, and in an alloy it also counts how the atoms share the space.", "Our own script averages the atoms' charges, and gives any maximum of the density on a bond between two like atoms of a non-metal or metalloid to those atoms.", "Electrons between the atoms, as in an electride, count as an atom's unless the density has a maximum there.", "The values leave out spin–orbit coupling."], "values": {"mean_charges_e": {"Hf": 1.4, "Nb": 0.82, "Zn": -0.51}, "mean_basin_volumes_Å3": {"Hf": 14.8, "Nb": 16.4, "Zn": 15.5}}, "structure": {"cell": {"a": 7.34, "c": 9.041}, "sites": [["Hf", "3a", 0, 0, 0], ["Nb", "6c", 0, 0, 0.3388], ["Zn", "18g", 0.333, 0, 0.5]], "relaxed_in": "r²SCAN", "starting_structure": "a calculated one from the Alexandria database"}, "ground_state": {"method": "r²SCAN", "program": "our DFT code", "energy_above_hull_meV_per_atom": 96, "magnetic_order": "none"}, "run_times": {"this_property": ["Our DFT code, r²SCAN single point with Bader charges (9 atoms, 686 k-points): 53 s on 4 vCPUs (Intel Xeon)."]}}